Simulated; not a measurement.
{"formula": "Li2AcAlO4", "space_group": "I-42m", "property": "refractive index and optical absorption", "method": {"name": "r²SCAN by independent particles, moved to HSE06's gap, without excitons, local fields, phonons or spin–orbit coupling", "program": "dft", "known_error": "In our tests on 54 crystals with direct gaps over 1.2 eV, it missed the refractive index measured below the gap by 3% on average, while Abbe numbers were about a quarter too high, and absorption near the edge was often only half the measured."}, "notes": ["The remaining notes are on the crystal's structure and ground state.", "The gap in r²SCAN is typically 20 to 30% too narrow, by our tests.", "With spin–orbit coupling a gap in r²SCAN is usually too narrow, so it needn't be nearer the real one than the gap without."], "caution": "Some of these results are doubtful; see the notes after them.", "structure": {"cell": {"a": 5.287, "c": 6.823}, "sites": [["Li", "4d", 0, 0.5, 0.25], ["Al", "2a", 0, 0, 0], ["Ac", "2b", 0, 0, 0.5], ["O", "8i", 0.1932, 0.1932, 0.1514]], "relaxed_in": "r²SCAN", "starting_structure": "a calculated one from the Alexandria database"}, "values": {"refractive_index_at_long_wavelengths": 1.81, "electronic_permittivity": 3.26, "refractive_index_at_589_nm": 1.83, "refractive_index_at_589_nm_by_polarisation": {"across c": 1.82, "along c": 1.85}, "birefringence_at_long_wavelengths": 0.032, "birefringence_at_589_nm": 0.035, "abbe_number": 52, "onset_of_direct_absorption_at_1_per_μm_eV": 6.03, "onset_above_band_gap_eV": 0.15, "onset_of_direct_absorption_at_10_per_μm_eV": 6.92, "direct_absorption_at_589_nm_per_μm": 0, "efficiency_of_an_ideal_solar_cell_0.5_μm_thick_by_direct_absorption_percent": 0.0}, "ground_state": {"method": "r²SCAN", "program": "dft", "energy_above_hull_meV_per_atom": 26, "magnetic_order": "none"}, "notes_on_the_results": {"notes": ["Every transition is moved up by 0.91 eV, which makes the least direct gap 5.94 eV, as in HSE06. The band gap in HSE06 is 5.88 eV, and without phonons nothing is absorbed between the two.", "The transition across r²SCAN's least direct gap, at Γ, is allowed: its Kane energy 2|p|²/m is 1.92 eV, as a mean over polarisations (2.9 across c and 0.00 along c). That is summed over the 2 transitions within about 0.03 eV of the lowest.", "Some polarisation reaches 1 per μm at 5.98 eV, and at 6.14 eV all of them do, a spread of 0.16 eV. By axis, it is first reached at 5.98 eV across c and 6.14 eV along c.", "Up to 13 eV, the mean ε₂, smoothed by 0.1 eV, has peaks of 5.8 at 9.4 eV and 5.7 at 10.3 eV.", "Spin–orbit coupling, which is left out, narrows the least direct gap by 0.31 eV, and may move the onsets by as much.", "The onsets share the error of HSE06's gap. In our tests on crystals other than halides to which it gave 4 to 6 eV, HSE06 missed 14 measured band gaps by 0.4 eV on average, nearly always too narrow, and 28 edges of absorption by as much, either way."]}, "run_times": {"this_property": ["HSE06 single point with band energies (8 atoms, 75 k-points, bands at 3 k-points): 17 s on 16 vCPUs (Intel Xeon).", "r²SCAN single point with independent-particle optics, 2 runs (8 atoms, 192 k-points): 13 s (1 k-point for the optics, 27 empty bands) and 2.4 min (35 empty bands, k·p interpolation between the k-points) on 4 vCPUs (Intel Xeon).", "Together these used 15 vCPU-minutes."]}}